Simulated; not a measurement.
{"series": "Ions by the loss of NO from Mo(EtCp)(CO)ₙ(NO), in the gas", "what_changes": "the number of CO ligands, n", "about": "These values are gathered from the members' own records, and the series may have further members that aren't given here. A pair of members is compared in the methods that have both. The methods disagree on it if two put it in opposite orders, each by more than any stated margin, and it's otherwise too close to tell if one is within that margin. Signs are counted likewise. A percentage is null where the mean size is within the margin. Agreement between methods doesn't show that they're right.", "quantities": [{"quantity": "the threshold at 0 K of dissociative attachment, with the electron on what is lost, in eV", "methods_and_checks": ["A threshold is the least energy that an electron has to bring for the parts at rest, with no barrier or resonance calculated, and a negative one means that the step gives out energy. Single points in PySCF, in a triple-zeta basis with diffuse functions (quadruple zeta for CCSD(T)), on ωB97X-D3(BJ) structures, with a shared spin–orbit shift and, unless the value is vertical, zero-point energy. A member may never have been made. Each ion has the lowest form that any start reached. Other isomers weren't searched for, and may lie lower. Thresholds of attachment aren't checked against measurements."], "members": [{"member": "e⁻ + Mo(EtCp)(NO) → Mo(EtCp) + NO⁻", "note": "The methods disagree on the spin of Mo(EtCp)(NO): the singlet is lower in B2GP-PLYP-D3(BJ), by up to 0.86 eV. The relaxed Mo(EtCp)(NO) is taken as the triplet in every method. In the reference determinant of B2GP-PLYP-D3(BJ), Mo(EtCp)(NO) is a mixture of spins (⟨S²⟩ is 2.83, against 2.00 for a pure triplet), which makes B2GP-PLYP-D3(BJ) less sure.", "ωB97M-V": 3.14, "PBE0-D3(BJ)": 3.4, "r²SCAN-D4": 3.56, "B2GP-PLYP-D3(BJ)": 3.32}, {"member": "e⁻ + Mo(EtCp)(CO)(NO) → Mo(EtCp)(CO) + NO⁻", "note": "In the reference determinant of B2GP-PLYP-D3(BJ), Mo(EtCp)(CO) is a mixture of spins (⟨S²⟩ is 0.92, against 0.75 for a pure doublet), which makes B2GP-PLYP-D3(BJ) less sure.", "ωB97M-V": 2.9, "PBE0-D3(BJ)": 3.14, "r²SCAN-D4": 3.44, "B2GP-PLYP-D3(BJ)": 3.86}, {"member": "e⁻ + Mo(EtCp)(CO)2(NO) → Mo(EtCp)(CO)2 + NO⁻", "ωB97M-V": 2.98, "PBE0-D3(BJ)": 3.25, "r²SCAN-D4": 3.48, "B2GP-PLYP-D3(BJ)": 3.95}], "agreement": {"margin": 0.05, "all methods": {"on_each_member's_sign": {"agree": 3, "disagree": 0}, "on_each_pair's_order": {"agree": 0, "disagree": 2, "too_close_to_tell": 1}}, "PBE0-D3(BJ) against ωB97M-V": {"on_each_member's_sign": {"agree": 3, "disagree": 0}, "on_each_pair's_order": {"agree": 3, "disagree": 0}, "mean_difference": 0.257, "mean_absolute_difference_as_percent_of_the_mean_size": 8.5, "mean_absolute_difference_in_changes_between_members_as_percent_of_their_mean_size": 12.5}, "r²SCAN-D4 against ωB97M-V": {"on_each_member's_sign": {"agree": 3, "disagree": 0}, "on_each_pair's_order": {"agree": 2, "disagree": 0, "too_close_to_tell": 1}, "mean_difference": 0.487, "mean_absolute_difference_as_percent_of_the_mean_size": 16.2, "mean_absolute_difference_in_changes_between_members_as_percent_of_their_mean_size": 50.0}, "B2GP-PLYP-D3(BJ) against ωB97M-V": {"on_each_member's_sign": {"agree": 3, "disagree": 0}, "on_each_pair's_order": {"agree": 1, "disagree": 2}, "mean_difference": 0.703, "mean_absolute_difference_as_percent_of_the_mean_size": 23.4, "mean_absolute_difference_in_changes_between_members_as_percent_of_their_mean_size": 329.2}}}, {"quantity": "the threshold at 0 K of dissociative ionisation, in eV", "methods_and_checks": ["A threshold is the least energy that an electron has to bring for the parts at rest, with no barrier or resonance calculated, and a negative one means that the step gives out energy. Single points in PySCF, in a triple-zeta basis with diffuse functions (quadruple zeta for CCSD(T)), on ωB97X-D3(BJ) structures, with a shared spin–orbit shift and, unless the value is vertical, zero-point energy. A member may never have been made. Each ion has the lowest form that any start reached. Other isomers weren't searched for, and may lie lower. The check that follows covers only the members that are marked as within it. On 16 measured thresholds of dissociative ionisation (of halomethanes, three hydrides and three carbonyls), ωB97M-V is off by a mean of 0.25 eV (2.1%), which passes the limit of 3% that was set beforehand, as do its trends."], "members": [{"member": "e⁻ + Mo(EtCp)(NO) → Mo(EtCp)⁺ (rearranged) + NO + 2 e⁻", "note": "Mo(EtCp)⁺ has 1 new Mo–C contact at a bonding distance (2.55 Å). So this value isn't comparable with an intact ion's. The methods disagree on the spin of Mo(EtCp)(NO): the singlet is lower in B2GP-PLYP-D3(BJ), by up to 0.86 eV. The relaxed Mo(EtCp)(NO) is taken as the triplet in every method. In the reference determinant of B2GP-PLYP-D3(BJ), Mo(EtCp)(NO) is a mixture of spins (⟨S²⟩ is 2.83, against 2.00 for a pure triplet), which makes B2GP-PLYP-D3(BJ) less sure.", "ωB97M-V": 8.74, "PBE0-D3(BJ)": 9.15, "r²SCAN-D4": 9.53, "B2GP-PLYP-D3(BJ)": 8.74}, {"member": "e⁻ + Mo(EtCp)(CO)(NO) → Mo(EtCp)(CO)⁺ + NO + 2 e⁻", "note": "ωB97M-V lies 0.38 eV outside the other functionals' range for this value, so the main value is unsure. In smaller compounds of transition metals where it did so, CCSD(T) usually lay towards the others. ", "ωB97M-V": 9.18, "PBE0-D3(BJ)": 9.56, "r²SCAN-D4": 9.99, "B2GP-PLYP-D3(BJ)": 10.22}, {"member": "e⁻ + Mo(EtCp)(CO)2(NO) → Mo(EtCp)(CO)2⁺ (rearranged) + NO + 2 e⁻", "note": "Mo(EtCp)(CO)2⁺ has 1 new Mo–H contact at a bonding distance (2.09 Å). So this value isn't comparable with an intact ion's. ωB97M-V lies 0.52 eV outside the other functionals' range for this value, so the main value is unsure. In smaller compounds of transition metals where it did so, CCSD(T) usually lay towards the others. The triplet of Mo(EtCp)(CO)2⁺ lies too close to its singlet to be sure of its spin.", "ωB97M-V": 9.65, "PBE0-D3(BJ)": 10.17, "r²SCAN-D4": 10.6, "B2GP-PLYP-D3(BJ)": 10.67}], "agreement": {"margin": 0.05, "all methods": {"on_each_member's_sign": {"agree": 3, "disagree": 0}, "on_each_pair's_order": {"agree": 3, "disagree": 0}}, "PBE0-D3(BJ) against ωB97M-V": {"on_each_member's_sign": {"agree": 3, "disagree": 0}, "on_each_pair's_order": {"agree": 3, "disagree": 0}, "mean_difference": 0.437, "mean_absolute_difference_as_percent_of_the_mean_size": 4.8, "mean_absolute_difference_in_changes_between_members_as_percent_of_their_mean_size": 15.4}, "r²SCAN-D4 against ωB97M-V": {"on_each_member's_sign": {"agree": 3, "disagree": 0}, "on_each_pair's_order": {"agree": 3, "disagree": 0}, "mean_difference": 0.85, "mean_absolute_difference_as_percent_of_the_mean_size": 9.2, "mean_absolute_difference_in_changes_between_members_as_percent_of_their_mean_size": 17.6}, "B2GP-PLYP-D3(BJ) against ωB97M-V": {"on_each_member's_sign": {"agree": 3, "disagree": 0}, "on_each_pair's_order": {"agree": 3, "disagree": 0}, "mean_difference": 0.687, "mean_absolute_difference_as_percent_of_the_mean_size": 7.5, "mean_absolute_difference_in_changes_between_members_as_percent_of_their_mean_size": 114.3}}}, {"quantity": "the threshold at 0 K of dissociative attachment, with the electron on what remains, in eV", "methods_and_checks": ["A threshold is the least energy that an electron has to bring for the parts at rest, with no barrier or resonance calculated, and a negative one means that the step gives out energy. Single points in PySCF, in a triple-zeta basis with diffuse functions (quadruple zeta for CCSD(T)), on ωB97X-D3(BJ) structures, with a shared spin–orbit shift and, unless the value is vertical, zero-point energy. A member may never have been made. Each ion has the lowest form that any start reached. Other isomers weren't searched for, and may lie lower. Thresholds of attachment aren't checked against measurements."], "members": [{"member": "e⁻ + Mo(EtCp)(NO) → Mo(EtCp)⁻ + NO", "note": "The methods disagree on the spin of Mo(EtCp)(NO): the singlet is lower in B2GP-PLYP-D3(BJ), by up to 0.86 eV. The relaxed Mo(EtCp)(NO) is taken as the triplet in every method. In the reference determinant of B2GP-PLYP-D3(BJ), Mo(EtCp)(NO) is a mixture of spins (⟨S²⟩ is 2.83, against 2.00 for a pure triplet), which makes B2GP-PLYP-D3(BJ) less sure.", "ωB97M-V": 2.29, "PBE0-D3(BJ)": 2.64, "r²SCAN-D4": 2.8, "B2GP-PLYP-D3(BJ)": 2.43}, {"member": "e⁻ + Mo(EtCp)(CO)(NO) → Mo(EtCp)(CO)⁻ + NO", "note": "The methods disagree on the spin of Mo(EtCp)(CO)⁻: the quintet is lower in ωB97M-V, by up to 0.08 eV. The relaxed Mo(EtCp)(CO)⁻ is taken as the triplet in every method. The methods disagree on the spin of Mo(EtCp)(CO)⁻: the singlet is lower in B2GP-PLYP-D3(BJ), by up to 0.06 eV. The relaxed Mo(EtCp)(CO)⁻ is taken as the triplet in every method. Its own record has more doubts.", "ωB97M-V": 2.35, "PBE0-D3(BJ)": 2.58, "r²SCAN-D4": 2.84, "B2GP-PLYP-D3(BJ)": 3.27}, {"member": "e⁻ + Mo(EtCp)(CO)2(NO) → Mo(EtCp)(CO)2⁻ + NO", "ωB97M-V": 1.64, "PBE0-D3(BJ)": 1.88, "r²SCAN-D4": 2.15, "B2GP-PLYP-D3(BJ)": 2.14}], "agreement": {"margin": 0.05, "all methods": {"on_each_member's_sign": {"agree": 3, "disagree": 0}, "on_each_pair's_order": {"agree": 2, "disagree": 1}}, "PBE0-D3(BJ) against ωB97M-V": {"on_each_member's_sign": {"agree": 3, "disagree": 0}, "on_each_pair's_order": {"agree": 2, "disagree": 1}, "mean_difference": 0.273, "mean_absolute_difference_as_percent_of_the_mean_size": 13.1, "mean_absolute_difference_in_changes_between_members_as_percent_of_their_mean_size": 16.9}, "r²SCAN-D4 against ωB97M-V": {"on_each_member's_sign": {"agree": 3, "disagree": 0}, "on_each_pair's_order": {"agree": 2, "disagree": 0, "too_close_to_tell": 1}, "mean_difference": 0.503, "mean_absolute_difference_as_percent_of_the_mean_size": 24.0, "mean_absolute_difference_in_changes_between_members_as_percent_of_their_mean_size": 2.8}, "B2GP-PLYP-D3(BJ) against ωB97M-V": {"on_each_member's_sign": {"agree": 3, "disagree": 0}, "on_each_pair's_order": {"agree": 3, "disagree": 0}, "mean_difference": 0.52, "mean_absolute_difference_as_percent_of_the_mean_size": 24.8, "mean_absolute_difference_in_changes_between_members_as_percent_of_their_mean_size": 109.9}}}]}